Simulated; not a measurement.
{"material": "amorphous SiO₂/largely crystalline HfO₂ with an oxide layer of 75% La and 25% Lu", "family": "dipole layers between amorphous silica and largely crystalline hafnia", "design": {"dopant": "Lu", "codopant": "La", "share": 75}, "added_cations_1e14_per_cm2": {"La": 5.44, "Lu": 1.81}, "method": "Learned potentials made this structure. NEP89 quenched the two films, and PET-MAD relaxed them, and then, with every mass set to 25 u, melted the middle of the stack at 5000 K, held it at 3200 K for 4.5 ps, cooled it to 1400 K in 9 ps and then to 100 K, and relaxed it. r²SCAN at 500 eV (PAW, Γ point, dipole correction) then relaxed it for up to 12 steps, towards 0.12 eV/Å. Atoms tagged 0 stayed where the potentials put them, and those tagged 2 moved as one body. The undoped stacks' and crystalline oxides' values were calculated beforehand in the DFT code, with the same PAW files. A threshold shift is the vacuum step of a blank, which is the same stack with a layer of HfO₂, less this stack's.", "check_against_measurements": "This method missed its check: for six elements, differences between mean shifts were 0.32 V off, where 0.25 was allowed and predicting no change gives 0.44. That supports a large change's direction, and not its size. The other quantities are unchecked. No measured shift was compared for Lu.", "limits": "There is no silicon channel, gate metal or fixed charge, and the layer was put at the interface by hand. The potentials have no explicit long-range electrostatics. PET-MAD's energies favour large dipoles more than r²SCAN's do, so it probably exaggerates differences between layers. The slab's free faces can set its gap. The melt's height is fixed by an assumed volume for each oxide, which the added thickness mostly repeats.", "note": "This is one small glass. Its step scatters from glass to glass by 0.6 to 1.2 V, depending on the layer, so only the mean of many is a prediction. A state's shares are as the DFT code divides it among the atoms, and another division would give other shares.", "zero_of_the_shifts": "The blank only adds HfO₂ to HfO₂, which should shift nothing, yet its vacuum step lies 0.26 ± 0.05 V from that of the stack with no layer, for an unknown cause. So the zero of these shifts is unsure by about that much, and those from the blank were mostly more negative than the measured ones.", "threshold_shift_of_all_cells_V": {"mean": -0.518, "standard_error": 0.065, "cells": 128, "mean_from_the_stack_with_no_layer": -0.254}, "r2SCAN": {"vacuum_step_hafnia_less_silica_eV": -0.744, "slab_gap_eV": 4.329, "highest_filled_state_shares": {"O": 0.95, "Si": 0.0, "Hf": 0.05, "La": 0.0, "Lu": 0.0}, "lowest_empty_state_shares": {"O": 0.51, "Si": 0.01, "Hf": 0.42, "La": 0.06, "Lu": 0.01}, "threshold_shift_V": -0.882, "largest_force_left_eV_per_angstrom": 0.288, "dopants": {"La": {"effective_coordination_number": 5.78, "oxygen_bond_angstrom": 2.454, "share_of_its_oxygens_on_Si": 0.71, "share_of_its_oxygens_on_Hf": 0.36}, "Lu": {"effective_coordination_number": 5.49, "oxygen_bond_angstrom": 2.205, "share_of_its_oxygens_on_Si": 0.4, "share_of_its_oxygens_on_Hf": 0.5}}, "Si_O_Si_bridges": 38, "oxygens_on_one_Si": 20, "O_O_bonds": 0}, "structure_from_the_learned_potentials": {"cell_angstrom": [10.5, 10.5, 29.0], "elements": "O Si O O O O O O O O O O O Si Si Si O O Si Si O O O O Si Si O Si Si O Si O Si O O O O Si O Si Si O O O Si O O O O O Si O O O O O O O Si O Si O Si O O Si Si Si Si O O O O Hf O O O Hf O O O Hf O O Hf O O Hf Hf O O Hf O O O O Hf O O O O Hf Hf O Hf O Hf Hf O Hf O O O Hf O O Hf O O Hf O O O Hf Hf O Hf O O O O Hf Hf O O Hf O O O O O Hf O O La La O La O O Lu O O O Lu O La La O O La O O O", "tags": "10011000111011110011001000001110011011000111110101101001111000011100110012112122211122112221111112212122222121121222112122112111221221122111222111111111111111111111", "positions_angstrom": [[4.756, 9.637, 10.722], [8.002, 7.991, 6.042], [7.133, 3.147, 7.413], [7.973, 6.457, 9.392], [1.035, 6.096, 10.483], [8.863, 3.274, 5.506], [6.727, 7.056, 5.656], [1.797, 2.548, 8.492], [8.603, 8.492, 13.097], [2.48, 0.152, 11.25], [0.08, 9.644, 11.94], [3.029, 1.208, 6.578], [8.028, 0.065, 11.663], [3.782, 9.954, 12.016], [8.469, 4.383, 13.043], [3.57, 7.09, 16.175], [7.755, 9.486, 5.381], [6.931, 1.698, 5.157], [7.935, 9.116, 14.505], [4.236, 3.246, 14.866], [6.109, 5.636, 7.789], [7.339, 0.576, 7.517], [0.159, 3.622, 10.253], [2.779, 5.827, 8.394], [5.842, 5.8, 6.202], [6.678, 1.872, 8.284], [9.803, 2.257, 7.961], [6.895, 0.259, 5.958], [4.335, 8.743, 9.436], [6.446, 9.743, 14.398], [0.426, 4.84, 11.336], [10.271, 7.116, 8.174], [10.006, 3.238, 6.643], [0.92, 1.622, 12.571], [8.119, 7.973, 15.647], [5.298, 10.439, 5.96], [6.029, 5.003, 10.22], [6.431, 3.527, 10.709], [10.113, 4.796, 7.089], [2.876, 5.554, 6.794], [8.895, 7.682, 8.832], [7.132, 2.394, 9.737], [9.012, 3.039, 13.742], [4.423, 0.62, 12.925], [8.999, 9.309, 11.668], [7.785, 5.406, 14.076], [8.03, 8.326, 7.627], [1.411, 4.377, 12.544], [1.516, 6.285, 6.209], [4.951, 6.636, 15.442], [0.894, 0.453, 11.491], [4.183, 9.732, 8.126], [5.245, 2.659, 11.313], [0.881, 2.665, 5.994], [4.234, 6.1, 6.071], [9.05, 8.574, 10.188], [4.198, 9.94, 20.017], [2.936, 7.963, 9.763], [2.57, 6.362, 9.918], [3.01, 3.944, 6.601], [10.464, 6.344, 6.75], [6.355, 4.455, 5.386], [4.367, 0.51, 7.164], [9.556, 5.245, 12.132], [0.306, 0.996, 10.062], [6.387, 6.229, 9.227], [2.219, 2.569, 6.912], [7.271, 3.165, 5.801], [0.339, 2.371, 9.228], [5.5, 7.582, 9.371], [9.401, 7.14, 5.744], [5.075, 1.674, 8.066], [7.521, 10.006, 20.006], [9.314, 10.038, 23.416], [0.424, 9.044, 16.351], [0.62, 1.361, 19.947], [5.814, 8.575, 22.022], [9.258, 5.817, 19.674], [2.314, 0.798, 21.836], [2.315, 3.323, 22.024], [7.564, 0.832, 23.791], [7.522, 8.526, 18.659], [8.778, 4.605, 17.756], [2.105, 9.263, 18.794], [7.563, 7.456, 22.312], [4.062, 6.082, 23.783], [5.97, 7.236, 18.214], [9.923, 0.31, 16.523], [2.314, 10.04, 23.417], [4.065, 8.89, 23.843], [9.312, 0.792, 21.832], [5.789, 0.653, 19.694], [3.352, 6.628, 17.754], [0.33, 4.621, 19.681], [8.964, 1.796, 17.97], [7.517, 7.268, 20.225], [4.133, 3.235, 18.221], [4.064, 0.832, 23.787], [2.314, 8.573, 22.025], [2.86, 2.462, 14.459], [5.815, 6.049, 21.83], [2.165, 5.592, 19.408], [4.064, 2.207, 22.316], [9.314, 3.318, 22.027], [5.814, 4.792, 23.412], [7.561, 3.642, 23.842], [4.062, 7.458, 22.314], [7.495, 3.276, 18.569], [7.563, 8.89, 23.839], [4.154, 8.478, 18.586], [7.549, 4.695, 20.05], [0.565, 3.639, 23.842], [3.752, 8.703, 16.513], [5.815, 10.041, 23.416], [9.316, 8.569, 22.024], [0.561, 6.08, 23.792], [9.201, 0.765, 19.74], [9.004, 7.25, 18.168], [9.317, 6.042, 21.831], [2.542, 0.645, 19.605], [2.308, 6.046, 21.833], [4.064, 3.642, 23.842], [2.226, 3.928, 18.246], [0.464, 8.162, 18.227], [0.563, 7.453, 22.317], [4.109, 7.205, 20.166], [5.741, 5.813, 19.735], [0.863, 6.326, 17.623], [0.564, 8.889, 23.843], [7.563, 6.083, 23.783], [4.108, 2.0, 20.165], [2.314, 4.79, 23.415], [7.563, 2.205, 22.317], [0.507, 7.228, 20.109], [4.039, 4.686, 19.763], [0.564, 2.204, 22.316], [5.814, 3.324, 22.021], [9.476, 9.765, 18.371], [2.443, 6.793, 15.05], [5.925, 1.97, 18.128], [5.816, 0.798, 21.835], [9.314, 4.79, 23.416], [0.562, 0.83, 23.787], [7.582, 2.013, 20.199], [3.136, 2.766, 12.04], [6.979, 5.892, 16.145], [3.489, 5.628, 11.011], [6.754, 1.372, 12.953], [0.254, 4.702, 15.44], [4.134, 3.882, 16.324], [0.612, 2.94, 14.227], [4.444, 4.245, 13.605], [8.792, 10.478, 14.973], [3.447, 8.635, 12.842], [0.285, 3.842, 17.38], [5.518, 2.197, 14.928], [4.034, 6.473, 13.1], [4.759, 0.219, 15.854], [3.278, 1.294, 17.846], [0.433, 1.92, 16.147], [0.139, 6.84, 15.064], [5.963, 4.524, 18.066], [5.836, 9.752, 18.04], [7.439, 3.719, 11.952]]}, "structure_after_r2SCAN": {"cell_angstrom": [10.5, 10.5, 29.0], "elements": "O Si O O O O O O O O O O O Si Si Si O O Si Si O O O O Si Si O Si Si O Si O Si O O O O Si O Si Si O O O Si O O O O O Si O O O O O O O Si O Si O Si O O Si Si Si Si O O O O Hf O O O Hf O O O Hf O O Hf O O Hf Hf O O Hf O O O O Hf O O O O Hf Hf O Hf O Hf Hf O Hf O O O Hf O O Hf O O Hf O O O Hf Hf O Hf O O O O Hf Hf O O Hf O O O O O Hf O O La La O La O O Lu O O O Lu O La La O O La O O O", "tags": "10011000111011110011001000001110011011000111110101101001111000011100110012112122211122112221111112212122222121121222112122112111221221122111222111111111111111111111", "positions_angstrom": [[4.765, 9.597, 10.725], [8.002, 7.991, 6.042], [7.133, 3.147, 7.413], [7.995, 6.438, 9.377], [1.038, 6.166, 10.525], [8.863, 3.274, 5.506], [6.727, 7.056, 5.656], [1.797, 2.548, 8.492], [8.374, 8.497, 12.982], [2.394, -0.035, 11.015], [-0.013, 9.692, 11.964], [3.029, 1.208, 6.578], [7.996, 0.115, 11.529], [3.691, 9.967, 11.901], [8.518, 4.36, 13.035], [3.125, 7.294, 15.983], [7.755, 9.486, 5.381], [6.931, 1.698, 5.157], [7.653, 9.134, 14.354], [4.27, 3.365, 14.672], [6.109, 5.636, 7.789], [7.339, 0.576, 7.517], [0.219, 3.65, 10.235], [2.779, 5.827, 8.394], [5.842, 5.8, 6.202], [6.678, 1.872, 8.284], [9.803, 2.257, 7.961], [6.895, 0.259, 5.958], [4.367, 8.726, 9.424], [6.201, 9.796, 14.101], [0.396, 4.877, 11.319], [10.271, 7.116, 8.174], [10.006, 3.238, 6.643], [1.104, 1.599, 12.459], [7.707, 8.066, 15.576], [5.298, 10.439, 5.96], [6.024, 5.013, 10.192], [6.45, 3.561, 10.705], [10.113, 4.796, 7.089], [2.876, 5.554, 6.794], [8.895, 7.682, 8.832], [7.169, 2.444, 9.722], [9.113, 2.949, 13.539], [4.235, 0.753, 12.71], [8.918, 9.331, 11.63], [8.021, 5.29, 14.262], [8.03, 8.326, 7.627], [1.383, 4.456, 12.549], [1.516, 6.285, 6.209], [4.415, 6.882, 15.06], [0.881, 0.413, 11.418], [4.183, 9.732, 8.126], [5.279, 2.646, 11.257], [0.881, 2.665, 5.994], [4.234, 6.1, 6.071], [9.051, 8.58, 10.166], [4.151, 10.116, 19.741], [3.001, 7.9, 9.82], [2.57, 6.318, 9.897], [3.01, 3.944, 6.601], [10.464, 6.344, 6.75], [6.355, 4.455, 5.386], [4.367, 0.51, 7.164], [9.504, 5.252, 12.052], [0.234, 1.007, 10.038], [6.407, 6.235, 9.218], [2.219, 2.569, 6.912], [7.271, 3.165, 5.801], [0.332, 2.375, 9.221], [5.55, 7.607, 9.318], [9.401, 7.14, 5.744], [5.075, 1.674, 8.066], [7.503, 10.116, 19.62], [9.314, 10.198, 23.118], [0.254, 8.994, 16.118], [0.592, 1.602, 19.574], [5.814, 8.734, 21.724], [9.327, 5.93, 19.354], [2.314, 0.957, 21.538], [2.315, 3.482, 21.726], [7.564, 0.991, 23.493], [7.456, 8.599, 18.244], [8.956, 4.674, 17.564], [2.046, 9.472, 18.59], [7.563, 7.616, 22.014], [4.062, 6.242, 23.485], [5.888, 7.311, 17.85], [9.799, 0.219, 16.249], [2.314, 10.199, 23.119], [4.065, 9.05, 23.545], [9.312, 0.951, 21.534], [5.786, 0.754, 19.382], [3.204, 6.798, 17.548], [0.363, 4.672, 19.582], [8.97, 1.892, 17.688], [7.502, 7.412, 19.872], [4.174, 3.353, 17.99], [4.064, 0.992, 23.489], [2.314, 8.732, 21.727], [2.91, 2.524, 14.358], [5.815, 6.208, 21.532], [2.133, 5.655, 19.192], [4.064, 2.367, 22.018], [9.314, 3.477, 21.729], [5.814, 4.951, 23.114], [7.561, 3.801, 23.544], [4.062, 7.618, 22.016], [7.535, 3.428, 18.311], [7.563, 9.05, 23.541], [4.108, 8.662, 18.311], [7.585, 4.835, 19.776], [0.565, 3.798, 23.544], [3.387, 8.886, 16.308], [5.815, 10.2, 23.118], [9.316, 8.729, 21.726], [0.561, 6.24, 23.494], [9.17, 0.866, 19.471], [9.018, 7.36, 17.819], [9.317, 6.201, 21.533], [2.528, 0.846, 19.314], [2.308, 6.206, 21.535], [4.064, 3.801, 23.544], [2.251, 3.991, 18.043], [0.486, 8.328, 18.052], [0.563, 7.612, 22.019], [4.175, 7.391, 19.886], [5.767, 5.979, 19.458], [0.781, 6.387, 17.634], [0.564, 9.048, 23.545], [7.563, 6.242, 23.485], [4.102, 2.166, 19.876], [2.314, 4.95, 23.117], [7.563, 2.364, 22.019], [0.455, 7.404, 19.899], [4.08, 4.843, 19.471], [0.564, 2.364, 22.018], [5.814, 3.484, 21.723], [9.501, 9.848, 18.154], [1.883, 6.884, 15.04], [5.949, 2.145, 17.922], [5.816, 0.958, 21.537], [9.314, 4.949, 23.118], [0.562, 0.989, 23.489], [7.607, 2.143, 19.918], [3.157, 2.898, 11.79], [6.275, 5.92, 15.786], [3.431, 5.443, 10.92], [6.852, 1.412, 12.924], [0.37, 4.389, 15.567], [4.265, 4.138, 16.076], [0.688, 2.851, 14.185], [4.404, 4.418, 13.445], [8.529, 10.501, 14.764], [3.352, 8.815, 12.948], [0.304, 3.438, 17.441], [5.474, 2.256, 14.732], [3.178, 6.47, 13.044], [4.133, 0.224, 15.057], [3.24, 1.481, 17.556], [0.557, 1.628, 15.954], [-0.459, 6.437, 15.55], [6.017, 4.672, 17.796], [5.761, 9.835, 17.788], [7.348, 3.823, 12.024]]}, "run_times": ["melt and quench of 2 cells with the learned potential PET-MAD, 64 runs (164 atoms): 2,238 to 6,788 s each on 4 vCPUs (AMD EPYC, Intel Xeon).", "r²SCAN relaxation, 128 runs (164 atoms): 142 to 1,430 s each on 16 vCPUs (AMD EPYC, Intel Xeon).", "HSE06 single point, 4 runs (164 atoms): 454 to 847 s each on 16 vCPUs (AMD EPYC, Intel Xeon)."]}